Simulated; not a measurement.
{"formula": "Ti2Ni3In2", "space_group": "R-3m", "property": "plasma frequency and Fermi velocity", "method": {"name": "r²SCAN", "program": "The DFT code and BoltzTraP2 26.3.1", "known_error": "In our tests on 28 metals, its plasma frequencies missed the measured ones by 13% in the median and were mostly too high, most of all in the magnets Fe and FeSn, at 1.7 and 2.6 times the measured."}, "notes": ["BoltzTraP2 interpolated the bands from 299 irreducible k-points. The sums over the Fermi surface are at 300 K, without spin–orbit coupling. The plasma frequency is Drude's, unscreened. All electrons are taken to have one mean free path λ, which isn't calculated. Correlations that make electrons heavier are left out.", "These are the figures of the magnetic order that is given, and can change much with that order.", "The remaining notes are on the crystal's structure and ground state.", "r²SCAN can give a metal moments that are too large, or that the real one lacks, and can choose the wrong order."], "values": {"plasma_frequency_eV": 1.72, "rms_fermi_velocity_1e5_m_per_s": 1.95, "resistivity_times_mean_free_path_1e-16_ohm_m2": 36.4, "lowest_plasma_frequency_eV": 1.65, "highest_plasma_frequency_eV": 1.87, "resistivity_times_mean_free_path_along_best_axis_1e-16_ohm_m2": 28.2, "resistivity_times_mean_free_path_along_worst_axis_1e-16_ohm_m2": 42.5}, "structure": {"cell": {"a": 4.263, "c": 20.914}, "sites": [["Ti", "6c", 0, 0, 0.3781], ["Ni", "3a", 0, 0, 0], ["Ni", "6c", 0, 0, 0.2635], ["In", "6c", 0, 0, 0.1287]], "relaxed_in": "r²SCAN", "starting_structure": "a calculated one from the Alexandria database"}, "ground_state": {"method": "r²SCAN", "program": "dft", "energy_above_hull_meV_per_atom": 71, "magnetic_order": "antiferromagnetic"}, "notes_on_the_results": {"notes": ["The plasma frequency is 1.65 eV in the ab plane and 1.87 along c, with a root mean square of 1.72. On their own k-mesh, these sums have 0.47 states per eV and atom at the Fermi level.", "The resistivity times λ is 42.5 × 10⁻¹⁶ Ω m² in the ab plane and 28.2 along c, with a harmonic mean of 36.4."]}, "run_times": {"this_property": ["r²SCAN single point with band energies, 5 runs (14 atoms, 432 k-points, spin-polarised): from 10 s (bands at 49 k-points) to 39 s (bands at 320 k-points) on 16 vCPUs (AMD EPYC), summing to 2.2 min.", "BoltzTraP2, band interpolation and Boltzmann transport, 3 runs (14 atoms): from 5 s (14 bands, 49 irreducible k-points) to 6 s (16 bands, 299 irreducible k-points) on 4 vCPUs (AMD EPYC), summing to 17 s.", "Together these used 37 vCPU-minutes."]}}